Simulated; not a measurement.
{"material": "amorphous SiO₂/largely crystalline HfO₂ with an oxide layer of U", "family": "dipole layers between amorphous silica and largely crystalline hafnia", "design": {"dopant": "U", "codopant": null, "share": 50}, "added_cations_1e14_per_cm2": {"U": 7.26}, "method": "Learned potentials made this structure. NEP89 quenched the two films, and PET-MAD relaxed them, and then, with every mass set to 25 u, melted the middle of the stack at 5000 K, held it at 3200 K for 4.5 ps, cooled it to 1400 K in 9 ps and then to 100 K, and relaxed it. r²SCAN at 500 eV (PAW, Γ point, dipole correction) then relaxed it for up to 12 steps, towards 0.12 eV/Å. Atoms tagged 0 stayed where the potentials put them, and those tagged 2 moved as one body. The undoped stacks' and crystalline oxides' values were calculated beforehand in the DFT code, with the same PAW files. A threshold shift is the vacuum step of a blank, which is the same stack with a layer of HfO₂, less this stack's.", "check_against_measurements": "This method missed its check: for six elements, differences between mean shifts were 0.32 V off, where 0.25 was allowed and predicting no change gives 0.44. That supports a large change's direction, and not its size. The other quantities are unchecked. No measured shift was compared for U.", "limits": "There is no silicon channel, gate metal or fixed charge, and the layer was put at the interface by hand. The potentials have no explicit long-range electrostatics. PET-MAD's energies favour large dipoles more than r²SCAN's do, so it probably exaggerates differences between layers. The slab's free faces can set its gap. The melt's height is fixed by an assumed volume for each oxide, which the added thickness mostly repeats.", "note": "This is one small glass. Its step scatters from glass to glass by 0.6 to 1.2 V, depending on the layer, so only the mean of many is a prediction. A state's shares are as the DFT code divides it among the atoms, and another division would give other shares.", "zero_of_the_shifts": "The blank only adds HfO₂ to HfO₂, which should shift nothing, yet its vacuum step lies 0.26 ± 0.05 V from that of the stack with no layer, for an unknown cause. So the zero of these shifts is unsure by about that much, and those from the blank were mostly more negative than the measured ones.", "threshold_shift_of_all_cells_V": {"mean": -0.264, "standard_error": 0.067, "cells": 119, "mean_from_the_stack_with_no_layer": -0.005}, "r2SCAN": {"vacuum_step_hafnia_less_silica_eV": -1.279, "slab_gap_eV": 0.564, "highest_filled_state_shares": {"Si": 0.05, "O": 0.95, "Hf": 0.0, "U": 0.0}, "lowest_empty_state_shares": {"Si": 0.0, "O": 0.09, "Hf": 0.0, "U": 0.9}, "threshold_shift_V": 0.012, "largest_force_left_eV_per_angstrom": 0.653, "dopants": {"U": {"effective_coordination_number": 3.95, "oxygen_bond_angstrom": 1.988, "share_of_its_oxygens_on_Si": 0.24, "share_of_its_oxygens_on_Hf": 0.59}}, "Si_O_Si_bridges": 39, "oxygens_on_one_Si": 19, "O_O_bonds": 0}, "structure_from_the_learned_potentials": {"cell_angstrom": [10.5, 10.5, 31.0], "elements": "Si O Si O O O O O O Si O O Si O O O Si O O O Si O O O Si O O O O O Si O Si Si Si Si Si Si O O O O O Si Si O O O Si O O Si O Si Si O O Si O Si O O O O Si O O O O O Si O O O O Hf O O O O Hf O O Hf O Hf Hf O O O O O Hf O Hf O Hf O Hf Hf Hf O Hf O Hf O Hf O Hf O O Hf O O Hf O Hf O O O O O O Hf Hf Hf Hf O O O O Hf O O O O O O O O O Hf O O O O O O U O O U U O O U O O O U O U O U O O O O O U O O O O O O", "tags": "11010110011110111000000011111010111100011100100100101001100110111001000112222112122212121111211211121212221122211211221112111221122222221111221211111111111111111111111111111111", "positions_angstrom": [[1.086, 3.701, 19.741], [5.622, 10.221, 20.309], [9.562, 9.841, 6.727], [2.371, 9.546, 10.552], [8.583, 8.67, 6.119], [10.047, 2.778, 12.309], [0.312, 0.53, 11.103], [3.155, 3.699, 8.282], [9.185, 4.072, 6.022], [3.423, 2.732, 12.385], [0.078, 8.452, 11.419], [4.774, 8.558, 15.138], [7.676, 7.169, 9.724], [2.905, 9.26, 8.015], [3.392, 6.838, 12.552], [8.747, 2.536, 14.604], [3.495, 9.812, 9.408], [1.441, 1.63, 7.718], [7.373, 2.01, 6.202], [2.531, 6.176, 7.732], [7.741, 3.559, 6.653], [5.068, 5.57, 8.012], [2.299, 7.861, 5.792], [6.284, 1.317, 8.473], [1.124, 9.677, 11.552], [1.158, 2.87, 10.005], [1.893, 4.581, 18.592], [3.697, 2.582, 13.982], [3.974, 0.842, 9.291], [8.574, 0.166, 7.744], [5.929, 9.32, 10.932], [7.752, 3.458, 8.309], [2.738, 5.75, 11.53], [7.095, 4.087, 9.635], [3.781, 8.486, 16.487], [5.366, 1.563, 9.932], [7.122, 0.737, 7.217], [2.515, 6.272, 6.114], [0.587, 4.054, 7.738], [4.369, 1.978, 11.396], [5.787, 3.221, 9.96], [3.474, 5.736, 10.091], [2.121, 0.061, 5.814], [1.067, 1.28, 6.149], [7.713, 2.229, 15.84], [4.037, 5.784, 5.638], [10.129, 0.573, 5.815], [1.135, 6.031, 11.286], [3.575, 5.255, 8.566], [0.416, 9.106, 7.239], [7.148, 8.23, 10.838], [7.108, 8.424, 6.818], [4.379, 8.691, 17.935], [5.492, 5.781, 6.452], [1.964, 9.177, 6.689], [9.234, 6.777, 10.065], [2.608, 9.592, 16.215], [1.657, 3.068, 8.454], [7.347, 8.009, 8.378], [0.656, 2.089, 11.341], [4.779, 8.901, 9.855], [6.373, 9.893, 6.659], [3.07, 4.312, 12.174], [1.892, 2.097, 12.41], [10.24, 6.89, 11.348], [0.985, 2.749, 5.44], [1.237, 5.369, 5.566], [8.222, 3.874, 10.826], [6.233, 7.219, 6.186], [6.572, 4.59, 6.126], [0.334, 4.105, 6.137], [0.371, 2.25, 16.991], [7.178, 5.535, 18.552], [2.445, 8.254, 23.74], [0.682, 3.32, 25.555], [4.194, 7.14, 24.026], [5.94, 5.734, 23.541], [6.623, 3.324, 12.964], [7.554, 6.764, 21.81], [7.698, 0.514, 25.492], [4.075, 8.62, 19.895], [4.19, 3.324, 25.553], [0.689, 0.511, 25.497], [4.188, 1.889, 24.028], [5.382, 9.005, 12.458], [0.694, 7.137, 24.033], [9.364, 0.562, 21.186], [7.686, 3.323, 25.551], [3.432, 9.584, 21.607], [1.006, 7.196, 14.925], [0.169, 4.516, 14.149], [7.982, 3.354, 17.039], [9.437, 4.473, 25.128], [2.141, 2.38, 19.63], [6.013, 1.571, 20.982], [2.433, 0.477, 23.543], [7.214, 9.269, 19.449], [1.406, 4.359, 21.154], [9.233, 2.071, 18.251], [2.436, 4.472, 25.128], [3.858, 3.454, 18.865], [5.938, 3.005, 23.733], [0.971, 9.238, 14.939], [4.187, 5.764, 25.494], [0.684, 1.887, 24.026], [4.201, 8.572, 25.555], [9.517, 6.63, 14.812], [10.031, 3.413, 19.48], [5.939, 4.474, 25.122], [7.694, 8.573, 25.553], [5.945, 8.257, 23.731], [8.684, 9.271, 16.714], [6.937, 5.718, 9.693], [9.437, 5.733, 23.547], [2.515, 5.979, 21.395], [2.448, 7.411, 19.966], [9.447, 9.725, 25.124], [9.448, 8.255, 23.739], [4.288, 6.95, 21.888], [2.321, 4.237, 15.753], [6.496, 3.942, 21.197], [0.699, 8.57, 25.56], [5.921, 7.655, 19.878], [4.241, 2.947, 15.805], [1.542, 0.678, 17.728], [7.69, 1.889, 24.022], [5.947, 9.722, 25.123], [7.815, 1.641, 21.926], [0.811, 7.015, 21.917], [5.942, 0.48, 23.541], [7.685, 5.766, 25.5], [7.694, 7.14, 24.027], [4.191, 0.514, 25.496], [2.435, 3.001, 23.743], [9.443, 0.48, 23.536], [2.431, 5.729, 23.545], [9.113, 8.676, 18.586], [8.345, 0.896, 16.561], [4.133, 1.77, 21.823], [10.125, 5.49, 16.429], [0.688, 5.762, 25.505], [2.446, 9.722, 25.128], [0.665, 1.587, 21.835], [9.436, 3.007, 23.734], [9.821, 6.344, 19.729], [3.379, 6.903, 16.382], [3.26, 1.959, 17.187], [4.154, 4.922, 20.277], [10.46, 7.929, 20.21], [0.049, 0.754, 19.175], [8.615, 9.241, 21.022], [6.081, 5.777, 21.126], [5.185, 7.32, 13.596], [9.407, 6.333, 12.677], [4.813, 4.291, 17.276], [1.582, 5.876, 16.742], [0.197, 9.965, 16.766], [6.238, 0.387, 10.791], [8.007, 0.917, 19.548], [0.562, 2.785, 14.576], [5.701, 5.751, 15.276], [6.803, 5.476, 16.784], [0.645, 9.573, 21.051], [2.374, 0.618, 21.235], [1.569, 9.627, 13.103], [2.7, 10.307, 19.283], [0.938, 1.011, 14.756], [5.362, 2.375, 19.329], [6.123, 2.281, 15.586], [8.201, 4.182, 12.821], [6.912, 9.414, 17.539], [1.04, 7.336, 17.762], [6.232, 6.153, 12.654], [8.067, 5.111, 14.643], [8.011, 7.215, 16.199], [9.463, 8.737, 14.811]]}, "structure_after_r2SCAN": {"cell_angstrom": [10.5, 10.5, 31.0], "elements": "Si O Si O O O O O O Si O O Si O O O Si O O O Si O O O Si O O O O O Si O Si Si Si Si Si Si O O O O O Si Si O O O Si O O Si O Si Si O O Si O Si O O O O Si O O O O O Si O O O O Hf O O O O Hf O O Hf O Hf Hf O O O O O Hf O Hf O Hf O Hf Hf Hf O Hf O Hf O Hf O Hf O O Hf O O Hf O Hf O O O O O O Hf Hf Hf Hf O O O O Hf O O O O O O O O O Hf O O O O O O U O O U U O O U O O O U O U O U O O O O O U O O O O O O", "tags": "11010110011110111000000011111010111100011100100100101001100110111001000112222112122212121111211211121212221122211211221112111221122222221111221211111111111111111111111111111111", "positions_angstrom": [[1.577, 3.877, 19.565], [6.076, 10.402, 20.161], [9.562, 9.841, 6.727], [2.487, 9.442, 10.542], [8.583, 8.67, 6.119], [10.087, 2.703, 12.216], [0.464, 0.436, 11.173], [3.155, 3.699, 8.282], [9.185, 4.072, 6.022], [3.511, 2.725, 12.389], [0.222, 8.379, 11.536], [5.47, 9.064, 15.115], [7.721, 7.185, 9.722], [2.905, 9.26, 8.015], [3.42, 6.833, 12.548], [8.973, 2.534, 14.532], [3.562, 9.788, 9.376], [1.441, 1.63, 7.718], [7.373, 2.01, 6.202], [2.531, 6.176, 7.732], [7.741, 3.559, 6.653], [5.068, 5.57, 8.012], [2.299, 7.861, 5.792], [6.284, 1.317, 8.473], [1.299, 9.583, 11.593], [1.198, 2.835, 10.004], [2.377, 4.73, 18.383], [3.767, 2.507, 13.984], [3.985, 0.842, 9.329], [8.574, 0.166, 7.744], [5.988, 9.324, 10.891], [7.752, 3.458, 8.309], [2.8, 5.728, 11.53], [7.092, 4.101, 9.634], [4.297, 8.85, 16.236], [5.403, 1.555, 9.927], [7.122, 0.737, 7.217], [2.515, 6.272, 6.114], [0.587, 4.054, 7.738], [4.459, 1.946, 11.438], [5.791, 3.225, 9.957], [3.522, 5.719, 10.093], [2.121, 0.061, 5.814], [1.067, 1.28, 6.149], [8.029, 2.194, 15.84], [4.037, 5.784, 5.638], [10.129, 0.573, 5.815], [1.191, 5.945, 11.256], [3.575, 5.255, 8.566], [0.416, 9.106, 7.239], [7.226, 8.26, 10.839], [7.108, 8.424, 6.818], [4.686, 8.515, 17.751], [5.492, 5.781, 6.452], [1.964, 9.177, 6.689], [9.293, 6.806, 10.069], [3.094, 9.965, 16.126], [1.657, 3.068, 8.454], [7.347, 8.009, 8.378], [0.753, 2.008, 11.308], [4.885, 8.912, 9.766], [6.373, 9.893, 6.659], [3.174, 4.303, 12.196], [1.956, 2.126, 12.413], [10.321, 6.84, 11.332], [0.985, 2.749, 5.44], [1.237, 5.369, 5.566], [8.174, 3.902, 10.886], [6.233, 7.219, 6.186], [6.572, 4.59, 6.126], [0.334, 4.105, 6.137], [0.798, 2.311, 16.766], [7.466, 5.621, 18.522], [2.968, 8.514, 23.588], [1.205, 3.581, 25.403], [4.717, 7.401, 23.875], [6.463, 5.994, 23.389], [6.756, 3.591, 13.113], [8.083, 6.981, 21.617], [8.221, 0.774, 25.34], [4.527, 8.758, 19.738], [4.713, 3.585, 25.402], [1.212, 0.772, 25.346], [4.711, 2.15, 23.877], [5.364, 9.04, 12.391], [1.217, 7.398, 23.882], [9.887, 0.771, 21.147], [8.209, 3.584, 25.399], [3.946, 9.798, 21.466], [1.273, 7.078, 14.67], [0.41, 4.384, 14.013], [8.33, 3.348, 16.995], [9.96, 4.734, 24.976], [2.652, 2.565, 19.518], [6.514, 1.751, 20.854], [2.956, 0.738, 23.391], [7.706, 9.421, 19.439], [1.87, 4.582, 20.959], [9.683, 2.138, 18.17], [2.959, 4.733, 24.976], [4.357, 3.634, 18.766], [6.461, 3.265, 23.581], [1.42, 9.121, 14.956], [4.71, 6.025, 25.343], [1.207, 2.147, 23.874], [4.723, 8.833, 25.403], [9.816, 6.64, 14.761], [10.538, 3.536, 19.278], [6.462, 4.735, 24.97], [8.217, 8.834, 25.401], [6.468, 8.518, 23.58], [9.126, 9.296, 16.685], [6.987, 5.731, 9.685], [9.96, 5.994, 23.396], [3.007, 6.16, 21.262], [2.865, 7.594, 19.833], [9.97, 9.986, 24.972], [9.971, 8.515, 23.588], [4.773, 7.191, 21.698], [2.696, 4.332, 15.562], [6.963, 4.151, 21.069], [1.222, 8.83, 25.409], [6.395, 7.832, 19.749], [4.611, 2.928, 15.694], [2.035, 0.724, 17.607], [8.212, 2.15, 23.87], [6.47, 9.983, 24.972], [8.319, 1.884, 21.784], [1.29, 7.224, 21.774], [6.464, 0.741, 23.389], [8.208, 6.026, 25.348], [8.217, 7.401, 23.876], [4.714, 0.774, 25.345], [2.958, 3.262, 23.591], [9.966, 0.74, 23.385], [2.953, 5.989, 23.393], [9.597, 8.763, 18.567], [8.798, 0.923, 16.516], [4.633, 1.977, 21.67], [10.633, 5.5, 16.305], [1.211, 6.022, 25.353], [2.968, 9.983, 24.977], [1.194, 1.851, 21.677], [9.959, 3.268, 23.583], [10.531, 6.536, 19.559], [3.612, 7.509, 15.462], [3.659, 2.052, 17.106], [4.63, 5.117, 20.143], [10.988, 8.164, 20.131], [0.533, 0.868, 19.055], [9.169, 9.43, 20.964], [6.578, 5.984, 20.997], [5.104, 7.492, 13.677], [9.509, 6.245, 12.664], [5.172, 4.393, 17.045], [2.088, 5.952, 16.488], [0.655, 9.956, 16.74], [6.309, 0.394, 10.775], [8.48, 1.064, 19.475], [0.862, 2.7, 14.554], [6.056, 6.218, 15.391], [7.261, 5.524, 16.692], [1.166, 9.844, 21.089], [2.861, 0.803, 21.134], [1.881, 9.557, 13.105], [3.164, 10.395, 19.136], [1.043, 0.905, 14.63], [5.862, 2.55, 19.189], [6.45, 2.174, 15.563], [8.479, 4.038, 12.859], [7.368, 9.5, 17.542], [1.654, 7.495, 17.371], [6.241, 6.394, 12.769], [8.313, 5.126, 14.78], [8.548, 7.229, 16.328], [9.886, 8.746, 14.795]]}, "run_times": ["melt and quench of 2 cells with the learned potential PET-MAD, 64 runs (176 atoms): 2,322 to 5,152 s each on 4 vCPUs (AMD EPYC, Intel Xeon).", "r²SCAN relaxation, 127 runs (176 atoms): 468 to 9,899 s each on 16 vCPUs (AMD EPYC, Intel Xeon).", "HSE06 single point, 4 runs (176 atoms): 691 to 1,403 s each on 16 vCPUs (AMD EPYC, Intel Xeon)."]}